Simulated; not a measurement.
{"formula": "YNiGe", "space_group": "Pnma", "property": "electron–phonon coupling and superconductivity", "method": {"name": "Harmonic phonons and their coupling to the electrons by linear response in r²SCAN, without spin–orbit coupling, and then the isotropic Eliashberg equations, with an assumed μ* of 0.13, the conventional value (arXiv:cond-mat/9604124), which we take at the phonons' root mean square energy", "program": "dft", "known_error": "In our tests on 39 superconductors it gave 0.3 to 5.5 times the measured transition temperature, and typically 1.3 times, on 20 its λ was typically 1.5 times the value inferred from experiment, and a few metals that hardly superconduct, or don't, got transitions of up to 12 K."}, "notes": ["The mesh of phonons stands for a supercell 11 Å wide. The electrons' smearing of 0.4 eV, with which the phonons were calculated, can hide a weak charge-density wave. For the sums over the Fermi surface, the phonons and their coupling were interpolated onto a much denser mesh.", "With an eighth of the points on the mesh for the Fermi surface, λ comes out within 1%, and the transition within 0.1 K. The full mesh's density of states is within 3% of the converged one. The phonons' own mesh wasn't refined. At q = (0, 0, 0.5), q = (0, 0.5, 0.5), q = (0.5, 0, 0.5) and q = (0.5, 0.5, 0.5) in the reciprocal axes of the cell that is given, where a distortion would double the primitive cell, the phonons are merely interpolated, so an instability there could be missed.", "In our test, V and two compounds of Ni got three to five times their measured transitions, and other crystals that are rich in V, Cr or Ni may too.", "Our own script gets the gap at 0 K, which is Δ and not 2Δ, from the isotropic transition by Mitrović's fit, the coherence length from that gap, and the penetration depth from λ and the plasma energy, as means over directions for a crystal without defects."], "caution": "Some of these results are doubtful; see the notes after them.", "values": {"electron_phonon_coupling_lambda": 0.43, "lambda_by_the_element_that_moves": {"Y": 0.15, "Ni": 0.16, "Ge": 0.12}, "three_lowest_branches_share_of_lambda_percent": 16, "most_strongly_coupled_share_of_the_zone_that_gives_half_of_lambda_percent": 46, "superconducting_temperature_K": 0.48, "superconducting_temperature_at_other_mu_star_K": {"0.10": 1.0, "0.16": 0.18}, "superconducting_temperature_anisotropic_K": 0.54, "superconducting_temperature_by_mcmillans_formula_K": 0.54, "superconducting_temperature_by_allen_and_dynes_formula_K": 0.55, "superconducting_gap_meV": 0.073, "london_penetration_depth_nm": 65, "coherence_length_nm": 810, "sommerfeld_coefficient_with_phonon_enhancement_mJ_per_K2_per_mol_of_formula_units": 5.5, "states_of_both_spins_at_fermi_level_per_eV_per_atom": 0.54, "plasma_energy_eV": 3.6, "root_mean_square_fermi_speed_1e6_m_per_s": 0.4, "coupling_weighted_logarithmic_mean_phonon_energy_meV": 15, "coupling_weighted_root_mean_square_phonon_energy_meV": 17, "lambda_times_mean_square_phonon_energy_meV2": 120, "phonon_energy_below_which_half_of_lambda_lies_meV": 15, "highest_phonon_energy_meV": 30}, "structure": {"cell": {"a": 6.933, "b": 4.208, "c": 7.252}, "sites": [["Y", "4c", 0.0076, 0.25, 0.2074], ["Ni", "4c", 0.3089, 0.25, 0.9191], ["Ge", "4c", 0.1978, 0.25, 0.5888]], "relaxed_in": "r²SCAN", "starting_structure": "a calculated one from the Materials Project"}, "ground_state": {"method": "r²SCAN", "program": "dft", "energy_above_hull_meV_per_atom": 0, "magnetic_order": "none"}, "notes_on_the_results": {"notes": ["The anisotropic transition temperature is from equations that let the gap vary over the Fermi surface, and follow the density of states away from the Fermi level. At a quarter of that temperature, the middle 90% of the states at the Fermi level have gaps of 0.059 to 0.101 meV, a spread of 52% of their mean. With a transition under 1 K, that spread is unsure, and isn't among the values."]}, "run_times": {"this_property": ["r²SCAN single point, 2 runs (12 atoms): 8 s (48 k-points) and 28 s (400 k-points) on 4 vCPUs (AMD EPYC).", "r²SCAN relaxation (12 atoms, 180 k-points, 2 steps): 9 s on 16 vCPUs (AMD EPYC).", "r²SCAN DFPT electron–phonon coupling with its ground state, Boltzmann resistivity and Eliashberg equations (12 atoms, 216 k-points, 8-point q-mesh, 4,096-point fine k- and q-mesh): 87 min on 60 vCPUs (Intel Xeon).", "Together these used 87 vCPU-hours."]}}